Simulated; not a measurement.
{"formula": "Ca2Ga2Sn", "space_group": "Cmmm", "property": "electric field gradients and quadrupole couplings", "method": {"name": "r²SCAN", "program": "dft", "known_error": "In our tests on 74 crystals, 83 quadrupole couplings of various elements lay typically 10% from the measured ones, and within 25% four times in five, though small ones can be far off."}, "notes": ["The gradients are for atoms at rest. Vzz is the tensor's principal value of largest size. A coupling is the size of eQVzz/h, for the isotope's tabulated quadrupole moment Q (Stone, IAEA, INDC(NDS)-0833, 2021).", "Spin–orbit coupling is left out, which can move the gradients at and beside Sn. In our tests it moved some heavy elements' by next to nothing, and Bi's in Bi₂Se₃ by over half."], "caution": "Some of these results are doubtful; see the notes after them.", "values": {"sites": {"Ca": {"Vzz_1e21_V_per_m2": -0.78, "asymmetry": 0.04, "isotope": "43Ca", "quadrupole_coupling_size_MHz": 0.769, "highest_NQR_line_MHz": 0.165}, "Ga": {"Vzz_1e21_V_per_m2": 5.32, "asymmetry": 0.88, "Vzz_axis": "along c", "isotope": "69Ga", "quadrupole_coupling_size_MHz": 22.0, "highest_NQR_line_MHz": 12.3}, "Sn": {"Vzz_1e21_V_per_m2": -26.1, "asymmetry": 0.12}}}, "structure": {"cell": {"a": 4.47, "b": 14.805, "c": 3.599}, "sites": [["Ca", "4i", 0, 0.1174, 0], ["Ga", "4j", 0, 0.2949, 0.5], ["Sn", "2c", 0.5, 0, 0.5]], "relaxed_in": "r²SCAN", "starting_structure": "a calculated one from the Alexandria database"}, "ground_state": {"method": "r²SCAN", "program": "dft", "energy_above_hull_meV_per_atom": 103, "magnetic_order": "none"}, "notes_on_the_results": {"notes": ["By Löwdin's projections, Ga's p orbital along the axis of Vzz holds 0.72 electrons, and the two across it 0.78 each on average. These counts move charge from anions to cations, so they compare only between sites with like neighbours, and to about 0.03 electron. In our tests an imbalance of under 0.2 electron followed the gradient poorly.", "At Ca and Sn, a coarser mesh of k-points may change the gradient by up to a quarter, or by 0.04 × 10²¹ V/m² where it is small.", "Where the asymmetry is near 1, Vzz's sign and axis say little."]}, "run_times": {"this_property": ["r²SCAN single point with electric field gradients (5 atoms, 3,240 k-points): 14 s on 16 vCPUs (AMD EPYC).", "r²SCAN single point with electric field gradients (5 atoms, 1,728 k-points): 25 s on 4 vCPUs (AMD EPYC).", "r²SCAN single point (5 atoms, 768 k-points): 20 s on 4 vCPUs (AMD EPYC).", "Together these used 6.7 vCPU-minutes."]}}